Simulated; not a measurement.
{"formula": "Pt2SnSi2", "space_group": "P6_3/mmc", "property": "relaxed structure and formation energy", "method": {"name": "r²SCAN", "program": "our DFT code", "known_error": "On alloys and other crystals with few anions or none in our tests, it missed measured formation enthalpies by 0.05 eV per atom and volumes by 1.5% on average. Its competing phases and elements may have used any of our builds. Put on one zero, their energies agreed within 0.13 meV per atom in nine of ten, but about one magnetic run in fifty ended in another state."}, "notes": ["A learned potential took the relaxation's first steps, and DFT finished it. No distortion of lower symmetry was looked for, except any that an order of spins or orbitals brings, so the crystal may be unstable against one.", "The values with spin–orbit coupling rest on a further run, with no atom moved. All the others leave it out. In our tests on six compounds, our DFT code and VASP differed by 0.01 eV per atom on average in the coupling's effect on the formation energy.", "The hull is built from a list of measured and predicted phases of these elements, in the same method. Most of those were relaxed by a learned potential and then loosely by DFT, which in a few left the potential's cell as it was.", "In our tests the cohesive energies of 22 transition metals missed by 0.4 eV per atom on average, and a compound carries its elements' errors in proportion.", "The states at the Fermi level are averaged over about 0.1 eV.", "The formation energy is relative to fcc Pt, grey Sn and diamond Si.", "Our list of phases has no other structure of this formula, so none was compared.", "r²SCAN puts grey tin, the reference for Sn, about 0.1 eV per atom too far below white tin, the metal (against the real difference in Mehl et al., arXiv:2010.07168). So a metal's formation energy can be about 0.1 eV too high for each Sn atom, as our fit to measured intermetallics also finds, with a wide scatter. That changes its energy above the hull only where elemental Sn is a competing phase."], "structure": {"cell": {"a": 4.057, "c": 12.368}, "sites": [["Pt", "4f", "1/3", "2/3", 0.129], ["Sn", "2b", 0, 0, 0.25], ["Si", "4f", "1/3", "2/3", 0.5645]], "relaxed_in": "r²SCAN", "before_relaxation": {"source": "a calculated one, made by putting other elements into a structure from the Materials Project or the Crystallography Open Database and relaxing it with the learned potential PET-OMat", "space_group": "P6_3/mmc", "cell": {"a": 4.083, "c": 12.608}, "sites": [["Pt", "4f", "1/3", "2/3", 0.1275], ["Sn", "2b", 0, 0, 0.25], ["Si", "4f", "1/3", "2/3", 0.5647]]}}, "values": {"formation_energy_eV_per_atom": -0.575, "energy_above_hull_meV_per_atom": 0, "cohesive_energy_eV_per_atom": 5.37, "band_gap_eV": 0.0, "states_at_fermi_level_per_eV_per_atom": 0.27, "unenhanced_sommerfeld_coefficient_mJ_per_K2_per_mol_of_atoms": 0.63, "density_g_per_cm3": 10.64, "volume_Å3_per_atom": 17.63, "magnetic_order": "none", "formation_energy_with_spin_orbit_eV_per_atom": -0.564, "band_gap_with_spin_orbit_eV": 0.0, "states_at_fermi_level_with_spin_orbit_per_eV_per_atom": 0.26, "dimensions_of_bonding": 3, "is_polar": false, "nearest_neighbours_Å": {"Pt–Si": 2.39, "Pt–Sn": 2.78}, "neighbours": {"Pt": "4 Si (1 at 2.39 and 3 at 2.47 Å), 3 Sn at 2.78 Å and 1 Pt at 2.99 Å", "Sn": "6 Pt at 2.78 Å and 6 Si at 3.28 Å", "Si": "4 Pt (1 at 2.39 and 3 at 2.47 Å), 3 Si at 2.83 Å and 3 Sn at 3.28 Å"}, "lowest_mixture_of_other_formulas": [{"formula": "PtSi", "space_group": "Pnma", "share_of_atoms": 0.8, "formation_energy_eV_per_atom": -0.69, "structure_is_from": "the Materials Project"}, {"formula": "Sn", "share_of_atoms": 0.2}], "energy_above_that_mixture_meV_per_atom": -23}, "notes_on_the_results": {"notes": ["No lower state came from starting with parallel spins."]}, "run_times": {"relaxation_and_ground_state": ["Our DFT code, r²SCAN single point, 5 runs (10 atoms): from 8 s (243 k-points, light settings) to 23 s (576 k-points) on 4 vCPUs (Intel Xeon), summing to 69 s.", "Our DFT code, r²SCAN relaxation (10 atoms, 243 k-points, 5 steps): 13 s on 4 vCPUs (Intel Xeon 6975P-C).", "Our DFT code, r²SCAN single point with band energies (10 atoms, 400 k-points, bands at 128 k-points): 42 s on 4 vCPUs (Intel Xeon Platinum 8124M).", "Our DFT code, r²SCAN single point with density of states (10 atoms, 147 k-points, 1,176-point k-mesh for the density of states): 16 s on 4 vCPUs (Intel Xeon 6975P-C).", "Our DFT code, r²SCAN+SOC single point with density of states (10 atoms, 147 k-points, 1,176-point k-mesh for the density of states): 20 s on 16 vCPUs (AMD EPYC).", "Together these used 15 vCPU-minutes."]}}